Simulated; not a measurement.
{"title": "On β-ZrF₄(100), BCl₃ hands one Cl to one Zr atom that has 1 already, and leaves with one of the surface's halogen atoms", "sort": "barrier of a ligand exchange", "process": "A model of a step in thermal atomic layer etching. Materials and reagents are varied systematically, so this pair needn't be a known or workable etch.", "equation": "F* + BCl₃ → Cl* + BFCl₂", "notation": "A star marks what is bound to the surface. Each gas is the one written molecule, though some would condense or form dimers, as those of Al and Ga do strongly.", "surface": "β-ZrF₄(100). The reacting atom is one of the top Zr atoms, chosen for its low coordination. Before any exchange it has 6 F as neighbours, of which 1 F is terminal. Only paths that hand the ligand to that atom were searched. It already carries 1 Cl in place of as many of the surface's F, in the lowest form that a search with the potential and DFT's relaxations found.", "series": [{"series": "On fluorides and fluorinated surfaces, BCl₃ hands one Cl to a metal atom that has 1 already, and leaves with one of the surface's halogen atoms", "what_changes": "the surface", "here": "β-ZrF₄(100)"}, {"series": "On β-ZrF₄(100), a reagent hands one Cl to one Zr atom that has 1 already, and leaves with one of the surface's halogen atoms", "what_changes": "the reagent", "here": "BCl₃"}, {"series": "On β-ZrF₄(100), BCl₃ hands one Cl after another to one Zr atom", "what_changes": "the number that the atom has already", "here": 1}], "method": {"slab": "The slab was cut from the crystal, at r²SCAN+rVV10's lattice, as a stoichiometric and nonpolar one whose ending the learned potential PET-MAD chose. Both its sides were relaxed in r²SCAN+rVV10 before its lowest atoms were held. For this record DFT relaxed all but the 54 held atoms of the slab's 160 (Zr₃₂ClF₁₂₇), in a periodic cell of 12.59 by 12.59 Å at 75° (1.54 nm²) that is 30 Å high.", "dft": "Plane-wave PAW DFT, with a cutoff of 570 eV (around which the plane waves fade out), the Γ point alone, Gaussian smearing of 0.02 eV and a dipole correction. Each gas is one molecule in a box, at the same cutoff. Structures were converged on r²SCAN+rVV10's own forces, to 0.03 eV/Å unless a doubt says otherwise, by our optimiser, in which a learned potential only chooses the next point. Each energy is then a single point with a search for lower electronic states, magnetic ones included. The values in HSE06-D3(BJ), rev-vdW-DF2, RPBE and ωB97M-V are such single points on r²SCAN+rVV10's structures, and not those methods' own minima or saddles. RPBE has no dispersion term, so can put a state that dispersion binds, as it does a large adsorbed molecule, far too high.", "search": "Paths were searched with the potential PET-MAD (PET-MAD-S 1.6, learned from r²SCAN without spin), with D3(BJ) added. From 48 choices of reacting atoms it relaxed 207 poses with the bonds half made, tried to climb from 35 of them to saddles, and drove the bonds from 20 other starts, and found 40 paths, repeats included. The choices were of these sorts: B goes to a terminal F that isn't bonded to that Zr atom; B goes to a bridging F of the same Zr atom; B goes to a bridging F that isn't bonded to that Zr atom. 6 of the lowest paths were then tried in the DFT run that gave the path that was first chosen. Those counts are of one of this case's two tries. A lower path, or another reaction altogether, may exist. The bond B161–F143 is already made at the path's start. Where a path's products lie above its saddle, it was ranked mostly by their energy in the potential. The potential also searched for deeper bound states, from about 30 starts in which the ligand had already passed. DFT relaxed the deeper bound state itself from a given start, which came from the matching slab of Hf.", "zero_point_terms": "They are harmonic, from the vibrations of 13 atoms at and around the reacting bonds, with all the others held.", "warnings": "The optimiser's points go through the program's interface for dynamics, which can warn of a trajectory's energy whenever the search jumps to an unrelated structure. A real change of electronic state at a given structure shows against its single point, and is then listed as a doubt."}, "known_errors": ["This sort missed our check against the temperatures at which chlorosilanes begin to exchange Cl for F on fluoride powders, which tests only an order. Over 14 cases, the path's highest point over the free reagent in r²SCAN+rVV10 put 16 of 22 like pairs (73%) in the measured order, where the mark was 75% and chance gives 50%. No other reagent or sort of surface was tested. Si(CH₃)₄, which doesn't react, lay above SiCl₄ on 5 of the 5 fluorides that have both values, where the mark was 5 of 6. No single step's measured barrier was found.", "A search with twice the effort and another seed led DFT to a highest saddle or a product over 0.1 eV lower in 8 of 28 repeated cases (by up to 1.19 eV), and to another sort of outcome in 3. On bare oxides alone, it found a lower one in 4 of 7. A finer k-mesh changed 14 cases' energies by 0.003 eV on average (0.4% of their mean size), and by at most 0.01.", "Molecules and crystals passed our check of the changes between like cases, against measured or tabulated enthalpies, which include the vibrations that these energies lack. r²SCAN+rVV10's mean errors, with their shares of the enthalpies' mean size, were 0.17 eV (5%) for 19 sublimations of halides, 0.10 eV (9%) for 13 gaseous dimers and adducts, 0.31 eV (33%) for 9 gas reactions that each exchange two to four F for Cl (half of it from InF₃ alone) and 0.33 eV (35%) for 4 reactions that form gaseous acetylacetonates. In the first two groups its values mostly lie above the enthalpies. On r²SCAN+rVV10's structures the four shares were 4, 8, 50 and 52% in HSE06-D3(BJ); 11, 10, 39 and 46% in rev-vdW-DF2; 43, 42, 41 and 53% in RPBE; 4, 5, 35 and 24% in ωB97M-V.", "Energies are electronic ones, extrapolated to no smearing, with no zero-point, thermal or entropy terms and no spin–orbit coupling. They hold for this slab and coverage, and the slab's size wasn't varied for this case."], "doubts": ["Some of these results are doubtful; see the notes after them."], "reacting_bonds": {"site_and_mechanism": "B goes to a terminal F that isn't bonded to that Zr atom", "bonds_to_form": ["Cl162–Zr25", "B161–F143"], "bonds_to_break": ["B161–Cl162"]}, "outcome": "No saddle was found on this path. The path rose to a shallow minimum 0.14 eV above its start. So as far as it was followed, this path needs only the rise to the products apart. The rest of the way to the gas wasn't calculated. Off this path, a larger rise is the leaving molecule's desorption (with any later settling of the surface), after the exchange, from the most strongly bound state that was found. ", "values": [{"quantity": "rise with no saddle", "definition": "The energy of the products apart less that of the path's start. r²SCAN+rVV10 found no saddle on the way. The other methods didn't test for one.", "eV": {"r²SCAN+rVV10": 0.47, "HSE06-D3(BJ)": 0.46, "rev-vdW-DF2": 0.32, "RPBE": -0.46, "ωB97M-V": 0.46}, "agreement": "The slab's 4 methods with dispersion span 0.15 eV, or 32% of r²SCAN+rVV10's value. RPBE, without dispersion, has the opposite sign to r²SCAN+rVV10.", "zero_point_term_to_add_eV": {"r²SCAN+rVV10": -0.02}}, {"quantity": "largest rise", "definition": "Each method's own largest rise from one state to a later one, between the reactants and the products, among the path's states that it calculated. In r²SCAN+rVV10 it's from the path's start to the products apart.", "eV": {"r²SCAN+rVV10": 0.47, "HSE06-D3(BJ)": 0.46, "rev-vdW-DF2": 0.32, "RPBE": 0.95, "ωB97M-V": 0.46}, "agreement": "The slab's 4 methods with dispersion span 0.15 eV, or 32% of r²SCAN+rVV10's value.", "zero_point_term_to_add_eV": {"r²SCAN+rVV10": -0.02}}, {"quantity": "adsorption energy", "definition": "The energy of the path's start less that of the reactants apart. It's negative where the gas binds. That state is a chemically bound adduct, with B161–F143 formed. Only places near the reacting sites were searched.", "eV": {"r²SCAN+rVV10": -0.6, "HSE06-D3(BJ)": -0.54, "rev-vdW-DF2": -0.3, "RPBE": 0.85, "ωB97M-V": -0.61}, "agreement": "The slab's 4 methods with dispersion agree on the sign, and span 0.31 eV, or 52% of r²SCAN+rVV10's value. RPBE, without dispersion, has the opposite sign to r²SCAN+rVV10.", "zero_point_term_to_add_eV": {"r²SCAN+rVV10": 0.04}}, {"quantity": "reaction energy", "definition": "The energy of the products apart less that of the reactants apart. It's negative where the step releases energy. The surface after was relaxed from this path's end, and may not be in its lowest form.", "eV": {"r²SCAN+rVV10": -0.12, "HSE06-D3(BJ)": -0.08, "rev-vdW-DF2": 0.02, "RPBE": 0.39, "ωB97M-V": -0.15}, "agreement": "The slab's 4 methods with dispersion lie on both sides of zero, and span 0.17 eV, or 142% of r²SCAN+rVV10's value. RPBE, without dispersion, has the opposite sign to r²SCAN+rVV10.", "zero_point_term_to_add_eV": {"r²SCAN+rVV10": 0.03}}, {"quantity": "reaction energy before anything leaves", "definition": "The energy of the path's end less that of the reactants apart.", "eV": {"r²SCAN+rVV10": -0.45, "HSE06-D3(BJ)": -0.36, "rev-vdW-DF2": -0.15, "RPBE": 0.95, "ωB97M-V": -0.47}, "agreement": "The slab's 4 methods with dispersion agree on the sign, and span 0.32 eV, or 71% of r²SCAN+rVV10's value. RPBE, without dispersion, has the opposite sign to r²SCAN+rVV10.", "zero_point_term_to_add_eV": {"r²SCAN+rVV10": 0.04}}, {"quantity": "desorption energy of what leaves", "definition": "The energy of the products apart less that of the path's end. It includes the surface's relaxation afterwards, and no barrier to it was searched for.", "eV": {"r²SCAN+rVV10": 0.33, "HSE06-D3(BJ)": 0.28, "rev-vdW-DF2": 0.17, "RPBE": -0.56, "ωB97M-V": 0.32}, "agreement": "The slab's 4 methods with dispersion agree on the sign, and span 0.16 eV, or 48% of r²SCAN+rVV10's value. RPBE, without dispersion, has the opposite sign to r²SCAN+rVV10.", "zero_point_term_to_add_eV": {"r²SCAN+rVV10": -0.01}}, {"quantity": "reaction energy once the surface has settled", "definition": "The same equation's energy, with the surface after in the lowest form that was found for the ligand on that atom. It was relaxed by DFT, at a cutoff of 570 eV throughout, and no path to it was calculated. This record's doubts don't cover that form.", "eV": {"r²SCAN+rVV10": -0.27, "rev-vdW-DF2": -0.17, "RPBE": 0.07, "HSE06-D3(BJ)": -0.29, "ωB97M-V": -0.3}, "agreement": "The slab's 4 methods with dispersion agree on the sign, and span 0.13 eV, or 48% of r²SCAN+rVV10's value. RPBE, without dispersion, has the opposite sign to r²SCAN+rVV10."}, {"quantity": "energy of the deepest bound state that was found", "definition": "From the reactants apart. DFT relaxed it from a given start. The way into it wasn't calculated. In it the exchange is done, and the molecule that is to leave is still adsorbed. It has the bonds Zr23–F133 2.64, Zr25–Cl163 2.48, Zr30–Cl164 2.67, F133–B161 1.37, F141–B161 1.44, B161–Cl162 1.76 and B161–Cl164 1.99 Å.", "eV": {"r²SCAN+rVV10": -1.12, "HSE06-D3(BJ)": -0.91, "rev-vdW-DF2": -0.57, "RPBE": 1.01, "ωB97M-V": -1.11}, "agreement": "The slab's 4 methods with dispersion agree on the sign, and span 0.55 eV, or 49% of r²SCAN+rVV10's value. RPBE, without dispersion, has the opposite sign to r²SCAN+rVV10."}, {"quantity": "rise from that state", "definition": "The energy of the leaving gas and the surface after the step, less that state's. It is the leaving molecule's desorption (with any later settling of the surface), after the exchange, from the most strongly bound state that was found. It matters only if the molecule reaches that state. The other values count from the path's own states.", "eV": {"r²SCAN+rVV10": 0.99, "HSE06-D3(BJ)": 0.83, "rev-vdW-DF2": 0.59, "RPBE": -0.62, "ωB97M-V": 0.96}, "agreement": "The slab's 4 methods with dispersion span 0.40 eV, or 40% of r²SCAN+rVV10's value. RPBE, without dispersion, has the opposite sign to r²SCAN+rVV10."}], "notes": ["DFT also converged a saddle of a proposed path, at -0.38 eV from the reactants apart, which isn't on the path that is given."], "states": {"about": "All of these are r²SCAN+rVV10's, unless a key names another method. An atom's number is its place in the cell, and a bonded neighbour is any atom within about 1.3 times the sum of the covalent radii, which at a saddle can be a mere contact. Energies count from the surface before the step, with any arriving gas far away. Stiff vibrations are the harmonic ones above 1300 cm⁻¹, of the atoms around the reacting bonds alone. A slab's gap and edges are those of the whole thin slab at its k-points, surface states and underside included, so they aren't the material's own. Where a molecule has no bound empty level, its LUMO is a state of its box. The dipole is the whole cell's, and is positive where its positive end is on top.", "in_order": [{"state": "the surface before the step", "is": "a minimum", "bonded_neighbours_Å": {"Zr25": "F133 2.01, F110 2.03, F119 2.04, F124 2.05, F116 2.12, Cl160 2.32", "F143": "Zr24 1.88"}, "bader_charges_e": {"Zr25": 2.79, "F143": -0.66}, "gap_eV": {"r²SCAN+rVV10": 4.12, "HSE06-D3(BJ)": 5.16}, "band_edges_from_the_vacuum_eV": {"r²SCAN+rVV10": {"highest_filled": -9.34, "lowest_empty": -5.22}, "HSE06-D3(BJ)": {"highest_filled": -10.03, "lowest_empty": -4.87}}, "dipole_e_Å": 0.05}, {"state": "the arriving gas", "is": "a molecule of BCl₃", "lengths_Å": {"B161–Cl162": 1.74}, "bonded_neighbours_Å": {"B161": "Cl162 1.74, Cl163 1.74, Cl164 1.74", "Cl162": "B161 1.74"}, "bader_charges_e": {"B161": 2.12, "Cl162": -0.71}, "homo_lumo_gap_eV": {"r²SCAN+rVV10": 5.6, "HSE06-D3(BJ)": 6.52}}, {"state": "the path's start", "is": "a minimum", "energy_eV": -0.6, "lengths_Å": {"Cl162–Zr25": 2.69, "B161–F143": 1.51, "B161–Cl162": 1.98}, "bonded_neighbours_Å": {"Zr25": "F110 2.07, F119 2.08, F133 2.09, F124 2.10, F116 2.12, Cl160 2.32, Cl162 2.69", "F143": "B161 1.51, Zr24 2.11", "B161": "F143 1.51, Cl164 1.77, Cl163 1.77, Cl162 1.98", "Cl162": "B161 1.98, Zr25 2.69"}, "bader_charges_e": {"Zr25": 2.76, "F143": -0.82, "B161": 2.17, "Cl162": -0.65, "sum over the atoms from the gas": 0.11}, "gap_eV": {"r²SCAN+rVV10": 2.92, "HSE06-D3(BJ)": 3.94}, "dipole_e_Å": -0.08}, {"state": "the path's end", "is": "a minimum", "energy_eV": -0.45, "lengths_Å": {"Cl162–Zr25": 2.51, "B161–F143": 1.4, "B161–Cl162": 2.67}, "bonded_neighbours_Å": {"Zr25": "F110 2.08, F124 2.13, F116 2.13, F119 2.13, F133 2.13, Cl160 2.34, Cl162 2.51", "F143": "B161 1.40, Zr24 2.24", "B161": "F143 1.40, Cl164 1.72, Cl163 1.72", "Cl162": "Zr25 2.51"}, "bader_charges_e": {"Zr25": 2.74, "F143": -0.85, "B161": 2.24, "Cl162": -0.64}, "gap_eV": {"r²SCAN+rVV10": 3.57, "HSE06-D3(BJ)": 4.57}, "dipole_e_Å": 0.27}, {"state": "the surface after the step", "is": "a minimum", "lengths_Å": {"Cl162–Zr25": 2.63}, "bonded_neighbours_Å": {"Zr25": "F110 2.08, F119 2.08, F116 2.11, F124 2.14, F133 2.18, Cl160 2.32, Cl162 2.63", "Cl162": "Zr25 2.63, Zr24 2.78"}, "bader_charges_e": {"Zr25": 2.75, "Cl162": -0.66}, "gap_eV": {"r²SCAN+rVV10": 3.82, "HSE06-D3(BJ)": 4.85}, "band_edges_from_the_vacuum_eV": {"r²SCAN+rVV10": {"highest_filled": -9.08, "lowest_empty": -5.26}, "HSE06-D3(BJ)": {"highest_filled": -9.76, "lowest_empty": -4.91}}, "dipole_e_Å": 0.02, "other_bonds_since_the_reactants": "Zr24–Cl162 formed"}, {"state": "the leaving gas", "is": "a molecule of BCl₂F", "lengths_Å": {"B161–F143": 1.31}, "stiff_vibrations_per_cm": [1323], "bonded_neighbours_Å": {"F143": "B161 1.31", "B161": "F143 1.31, Cl163 1.74, Cl164 1.74"}, "bader_charges_e": {"F143": -0.84, "B161": 2.27}, "homo_lumo_gap_eV": {"r²SCAN+rVV10": 6.59, "HSE06-D3(BJ)": 7.53}}]}, "structures": {"about": "Positions in Å of the reacting groups and the atoms that hold them, with the vacuum along +z. The minima and saddles are r²SCAN+rVV10's. The slab is periodic in its plane, so two bonded atoms may be printed a cell apart.", "the path's start": "Zr24 13.82 15.77 17.88; Zr25 15.20 11.89 17.92; F110 17.04 10.97 18.15; F116 16.00 12.88 16.23; F119 13.28 11.66 17.14; F124 15.28 10.38 16.47; F133 14.22 13.73 18.09; F143 15.41 15.83 19.28; Cl160 14.48 10.82 19.85; B161 16.09 14.96 20.31; Cl162 16.89 13.55 19.18; Cl163 14.86 14.27 21.38; Cl164 17.43 15.90 21.00", "the path's end": "Zr24 13.83 15.78 17.87; Zr25 15.27 11.93 17.94; F110 16.99 10.80 18.22; F116 15.94 12.87 16.14; F119 13.30 11.69 17.16; F124 15.29 10.39 16.47; F133 14.20 13.77 18.12; F143 15.41 16.01 19.45; Cl160 14.44 10.98 19.91; B161 15.97 15.39 20.58; Cl162 16.93 13.52 18.94; Cl163 14.91 14.42 21.53; Cl164 17.47 16.04 21.10", "the deeper bound state": "Zr23 11.25 11.21 17.06; Zr24 13.94 15.74 17.90; Zr25 15.15 12.01 17.87; Zr30 7.29 5.77 17.89; F110 17.07 11.17 17.91; F116 15.83 12.88 16.06; F119 13.31 11.66 16.99; F124 15.30 10.33 16.47; F133 9.75 9.56 18.47; F141 7.64 9.61 19.29; F143 14.40 16.11 19.68; F144 13.76 13.73 18.16; Cl160 14.58 10.76 19.75; B161 8.99 9.17 19.54; Cl162 9.56 9.64 21.14; Cl163 16.46 13.88 18.83; Cl164 8.94 7.18 19.45"}, "notes_on_the_results": {"doubts": ["One of the potential's lowest adsorbed complexes reacted as DFT relaxed it, by this step or another, so there may be a way with no barrier.", "This path leaves the surface 0.15 eV above its lowest form, so its reaction energy, and any rise to its products, overstate what the exchange has to cost."]}, "run_times": ["search for low forms with the learned potential PET-MAD and D3(BJ), 4 runs (155 to 160 atoms): 1,865 to 4,653 s each on 16 vCPUs (AMD EPYC, Intel Xeon).", "r²SCAN+rVV10 relaxation, with the learned potential PET-MAD choosing the steps, 26 runs (160 to 164 atoms): 53 to 485 s each on 16 vCPUs (AMD EPYC, AMD EPYC 9755, Intel Xeon, Intel Xeon 6975P-C).", "r²SCAN+rVV10 single point, with a search for lower electronic states, 37 runs (160 to 164 atoms): 111 to 544 s each on 16 vCPUs (AMD EPYC, AMD EPYC 9755, Intel Xeon, Intel Xeon 6975P-C).", "search for a molecule's low forms with the learned potential OrbMol-v2, 2 runs (4 atoms): 10 to 11 s each on 8 vCPUs (AMD EPYC).", "search for the step's paths with the learned potential PET-MAD and D3(BJ) (164 atoms): 11,434 s on 16 vCPUs (AMD EPYC).", "r²SCAN+rVV10 relaxation of a molecule in the DFT code, with the learned potential PET-MAD choosing the steps, 4 runs (4 atoms): 17 to 28 s each on 8 vCPUs (AMD EPYC).", "r²SCAN+rVV10 single point of a molecule in the DFT code, with a search for lower electronic states, 6 runs (4 atoms): 17 to 38 s each on 8 vCPUs (AMD EPYC).", "r²SCAN+rVV10 search for saddles and their ends in the DFT code, with the learned potential PET-MAD choosing the steps, 4 runs (164 atoms): 431 to 2,274 s each on 16 vCPUs (AMD EPYC, Intel Xeon).", "rev-vdW-DF2 single point of a molecule in the DFT code, with a search for lower electronic states, 5 runs (4 atoms): 12 to 36 s each on 8 vCPUs (AMD EPYC).", "RPBE single point of a molecule in the DFT code, with a search for lower electronic states, 5 runs (4 atoms): 7 to 18 s each on 8 vCPUs (AMD EPYC).", "HSE06-D3(BJ) single point of a molecule in the DFT code, with a search for lower electronic states, 5 runs (4 atoms): 13 to 36 s each on 8 vCPUs (AMD EPYC).", "ωB97M-V single point of a molecule in the DFT code, with a search for lower electronic states, 5 runs (4 atoms): 33 to 93 s each on 8 vCPUs (AMD EPYC).", "rev-vdW-DF2 single point, with a search for lower electronic states, 5 runs (160 to 164 atoms): 52 to 164 s each on 16 vCPUs (AMD EPYC, AMD EPYC 9755).", "RPBE single point, with a search for lower electronic states, 5 runs (160 to 164 atoms): 39 to 144 s each on 16 vCPUs (AMD EPYC, Intel Xeon 6975P-C, Intel Xeon Platinum 8488C).", "HSE06-D3(BJ) single point, with a search for lower electronic states, 2 runs (160 to 164 atoms): 27 to 29 s each on one H100.", "ωB97M-V single point, with a search for lower electronic states, 2 runs (160 to 164 atoms): 62 to 67 s each on one H100.", "rev-vdW-DF2 single points on 5 structures in the DFT code, with a search for lower electronic states, 2 runs (164 atoms): 874 to 1,112 s each on 16 vCPUs (Intel Xeon).", "RPBE single points on 5 structures in the DFT code, with a search for lower electronic states, 2 runs (164 atoms): 241 to 428 s each on 16 vCPUs (AMD EPYC, Intel Xeon 6975P-C).", "HSE06-D3(BJ) single points on 5 structures in the DFT code, with a search for lower electronic states, 2 runs (164 atoms): 111 to 113 s each on one H100.", "ωB97M-V single points on 5 structures in the DFT code, with a search for lower electronic states, 2 runs (164 atoms): 319 to 320 s each on one H100.", "r²SCAN+rVV10 force constants by finite differences in the DFT code, 15 runs (160 to 164 atoms): 680 to 3,240 s each on 16 vCPUs (AMD EPYC, AMD EPYC 9755, Intel Xeon, Intel Xeon 6975P-C, Intel Xeon Platinum 8259CL).", "r²SCAN+rVV10 force constants by finite differences in the DFT code, 3 runs (4 atoms): 57 to 108 s each on 8 vCPUs (AMD EPYC).", "search for bound states with the learned potential PET-MAD and D3(BJ), 2 runs (164 atoms): 297 to 402 s each on 16 vCPUs (AMD EPYC, Intel Xeon).", "rev-vdW-DF2 single points on 3 structures in the DFT code, with a search for lower electronic states (164 atoms): 396 s on 16 vCPUs (AMD EPYC 9755).", "RPBE single points on 3 structures in the DFT code, with a search for lower electronic states (164 atoms): 360 s on 16 vCPUs (Intel Xeon Platinum 8488C).", "HSE06-D3(BJ) single points on 3 structures in the DFT code, with a search for lower electronic states (164 atoms): 81 s on one H100.", "ωB97M-V single points on 3 structures in the DFT code, with a search for lower electronic states (164 atoms): 203 s on one H100.", "search for low forms with the learned potential PET-MAD and D3(BJ), 2 runs (155 to 160 atoms): 2,904 to 3,748 s each on 32 vCPUs (AMD EPYC).", "HSE06-D3(BJ) single point, with a search for lower electronic states, 2 runs (160 atoms): 22 to 23 s each on one H200.", "ωB97M-V single point, with a search for lower electronic states, 2 runs (160 atoms): 59 to 68 s each on one H200.", "HSE06-D3(BJ) single point, with a search for lower electronic states (160 atoms): 834 s on 16 vCPUs (AMD EPYC).", "ωB97M-V single point, with a search for lower electronic states (160 atoms): 3,132 s on 16 vCPUs (AMD EPYC).", "r²SCAN+rVV10 relaxation of a molecule in the DFT code, with the learned potential OrbMol-v2 choosing the steps, 2 runs (4 atoms): 14 to 22 s each on 16 vCPUs (AMD EPYC)."]}